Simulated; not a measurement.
{"formula": "SrMn3Ge2", "space_group": "P6_3/mmc", "property": "relaxed structure and formation energy", "method": {"name": "r²SCAN", "program": "dft", "known_error": "On magnetic metals in our tests, it missed measured formation enthalpies by 0.08 eV per atom and volumes by 2% on average. Its competing phases and elements may have used any of our builds. Put on one zero, their energies agreed within 0.13 meV per atom in nine of ten, but about one magnetic run in fifty ended in another state."}, "notes": ["The hull is built from a list of measured and predicted phases of these elements, in the same method. Most of those were relaxed by a learned potential and then loosely by DFT, which in a few left the potential's cell as it was.", "In our tests the cohesive energies of 22 transition metals missed by 0.4 eV per atom on average, and a compound carries its elements' errors in proportion.", "The states at the Fermi level are averaged over about 0.1 eV.", "A label such as Mn1 counts that element's sites, in the structure's order.", "Our list of phases has no other structure of this formula, so none was compared.", "r²SCAN can give a metal moments that are too large, or that the real one lacks, and can choose the wrong order.", "r²SCAN's large moments on Mn made several metals' volumes over 5% too large in our tests."], "structure": {"cell": {"a": 4.308, "c": 14.939}, "sites": [["Sr", "2b", 0, 0, 0.25], ["Mn", "2a", 0, 0, 0], ["Mn", "4f", "1/3", "2/3", 0.0695], ["Ge", "4f", "1/3", "2/3", 0.6085]], "relaxed_in": "r²SCAN", "before_relaxation": {"source": "a calculated one from the Alexandria database", "space_group": "P6_3/mmc", "cell": {"a": 4.175, "c": 14.68}, "sites": [["Sr", "2b", 0, 0, 0.25], ["Mn", "2a", 0, 0, 0], ["Mn", "4f", "1/3", "2/3", 0.0677], ["Ge", "4f", "1/3", "2/3", 0.6013]]}}, "values": {"formation_energy_eV_per_atom": -0.376, "energy_above_hull_meV_per_atom": 58, "cohesive_energy_eV_per_atom": 3.58, "band_gap_eV": 0.0, "states_at_fermi_level_per_eV_per_atom": 0.34, "unenhanced_sommerfeld_coefficient_mJ_per_K2_per_mol_of_atoms": 0.8, "density_g_per_cm3": 5.5, "volume_Å3_per_atom": 20.01, "magnetic_order": "ferrimagnetic", "kind_of_order_is_decided_in_this_method": true, "net_moment_μB_per_formula_unit": 3.5, "dimensions_of_bonding": 3, "is_polar": false, "nearest_neighbours_Å": {"Mn–Ge": 2.55, "Mn–Mn": 2.7, "Sr–Ge": 3.26}, "neighbours": {"Sr": "6 Ge at 3.26 Å and 8 Mn (6 at 3.67 and 2 at 3.73 Å)", "Mn1": "6 Mn at 2.70 Å and 6 Ge at 2.97 Å", "Mn2": "4 Ge (3 at 2.55 and 1 at 2.66 Å), 3 Mn at 2.70 Å and 3 Sr at 3.67 Å [3 more Mn at 3.24 Å]", "Ge": "7 Mn (3 at 2.55, 1 at 2.66 and 3 at 2.97 Å) and 3 Sr at 3.26 Å"}, "lowest_mixture_of_other_formulas": [{"formula": "SrMn2Ge2", "space_group": "I4/mmm", "share_of_atoms": 0.833, "formation_energy_eV_per_atom": -0.521, "structure_is_from": "the Materials Project"}, {"formula": "Mn", "share_of_atoms": 0.167}], "energy_above_that_mixture_meV_per_atom": 58}, "notes_on_the_results": {"notes": ["DFT reaches this structure both by itself and after a learned potential has taken the relaxation's first steps. No distortion of lower symmetry was looked for, except any that an order of spins or orbitals brings, so the crystal may be unstable against one.", "The formation energy is relative to fcc Sr (ferromagnetic in r²SCAN, unlike the real metal; the moments lower that metal by about 8 meV per Sr atom), antiferromagnetic δ-Mn (lower in r²SCAN than its usual form) and diamond Ge.", "The relaxed crystal is itself among the listed phases, one built by analogy with a form of SrNi₃Ge₂."]}, "run_times": {"relaxation_and_ground_state": ["The learned potential PET-OMat, first guess at the structure, which DFT may not use (12 atoms): 9 s on 4 vCPUs (Intel Xeon).", "r²SCAN single point, 16 runs (12 atoms, spin-polarised): from 8 s to 27 s (both of those: 192 k-points, light settings) on 4 vCPUs, summing to 4.7 min.", "r²SCAN single point, 8 runs (spin-polarised): from 14 s (24 atoms, 96 k-points, light settings) to 34 s (12 atoms, 576 k-points) on 16 vCPUs, summing to 3.0 min.", "r²SCAN relaxation, 6 runs (12 atoms, spin-polarised): from 14 s (98 k-points, 6 steps) to 46 s (576 k-points, 4 steps) on 16 vCPUs, summing to 2.9 min.", "r²SCAN single point with band energies (12 atoms, 576 k-points, bands at 101 k-points, spin-polarised): 37 s on 16 vCPUs (Intel Xeon).", "Together these used 2.1 vCPU-hours."]}}